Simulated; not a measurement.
{"formula": "Gd2O2(CN2)", "space_group": "P-3m1", "property": "magnetic ordering temperature, exchange couplings and magnons", "method": {"name": "r²SCAN fit to collinear orders' energies, with a classical Monte Carlo", "program": "The DFT code and UppASD 6.0.2", "known_error": "Our tests had too few crystals with such spins to give its error."}, "notes": ["These values belong to the calculated collinear order, which may well not be the real one, and another order would have others.", "The couplings are from the energies of collinear orders, with the relaxed crystal held. 16 runs were made, in cells of up to 28 atoms. The k-meshes have 24 to 108 points.", "The model leaves out anisotropy, which can hold a collinear order against a small gain.", "The Curie–Weiss temperature is much rougher than an ordering temperature, and can have the wrong sign where couplings compete.", "A coupling's neighbours are the number of such pairs that an atom of its first site has, on average.", "With the same couplings, quantum spins S would have mean-field and Curie–Weiss temperatures (S + 1)/S times as large as these classical ones.", "The model leaves out the spins' dipolar energy, which matters where they order at a few kelvin.", "The remaining notes are on the crystal's structure and ground state.", "The gap in r²SCAN is typically 20 to 30% too narrow, by our tests.", "r²SCAN can choose the wrong magnetic order, or give one to a crystal that really has none."], "caution": "Some of these results are doubtful; see the notes after them.", "structure": {"cell": {"a": 3.778, "c": 8.227}, "sites": [["Gd", "2d", "1/3", "2/3", 0.3211], ["C", "1a", 0, 0, 0], ["O", "2d", "1/3", "2/3", 0.6028], ["N", "2c", 0, 0, 0.1492]], "relaxed_in": "r²SCAN", "starting_structure": "a calculated one from the Materials Project"}, "values": {"neel_temperature_K": null, "mean_field_temperature_K": null, "curie_weiss_temperature_K": -24, "model_keeps_the_order": false, "magnon_bandwidth_meV": null, "mean_spins_with_what_they_induce_μB": {"Gd": 7.0}, "chief_couplings": [{"pair": "Gd–Gd", "distance_Å": 3.66, "neighbours": 3, "spins": "67% opposed", "J_meV": -0.76}, {"pair": "Gd–Gd", "distance_Å": 3.78, "neighbours": 6, "spins": "67% opposed", "J_meV": -0.61}, {"pair": "Gd–Gd", "distance_Å": 5.26, "neighbours": 3, "spins": "parallel", "J_meV": -0.01}, {"pair": "Gd–Gd", "distance_Å": 5.72, "neighbours": 3, "spins": "33% opposed", "J_meV": -0.03}, {"pair": "Gd–Gd", "distance_Å": 6.48, "neighbours": 6, "spins": "67% opposed", "J_meV": 0.0}, {"pair": "Gd–Gd", "distance_Å": 6.54, "neighbours": 6, "spins": "67% opposed", "J_meV": 0.0}, {"pair": "Gd–Gd", "distance_Å": 6.85, "neighbours": 3, "spins": "opposed", "J_meV": -0.02}]}, "ground_state": {"method": "r²SCAN", "program": "dft", "energy_above_hull_meV_per_atom": 0, "magnetic_order": "antiferromagnetic"}, "notes_on_the_results": {"notes": ["They are fitted to E = −Σ J e·e over pairs of unit vectors, so a positive J favours parallel spins. There are 7 couplings, out to 6.9 Å, which take in those of longer bonds. The fit misses the energies by 0.00 meV per spin, where those energies span 4.0 meV per spin.", "All of one atom's couplings add up to: Gd +1.96 meV. In such a sum each counts as positive where it favours this order. In the model, parallel spins lie 4.0 meV per spin above this order, with the structure held.", "Cooled in UppASD, the model ends in a spiral or canted state, 0.04 meV per spin below this order. That gain is 3.9% of the cooled state's energy. In that state the Gd–Gd pairs at 3.78 Å that are parallel in this order have a mean cosine of +0.31, and the Gd–Gd pairs at 3.78 Å that are opposed in this order have a mean cosine of −0.81.", "In a classical Monte Carlo (UppASD) the cooled state orders at 1.4 K, against 7.9 K in mean field. Since that state isn't the collinear order that was calculated, neither of its temperatures is given as a value. In one direction its order has next to no stiffness, since its layers or chains are hardly coupled or since couplings cancel, and a lone layer or chain of such spins never quite orders. So the Monte Carlo's figure is only an estimate: the temperature at which the order spreads across the finite sample that was simulated, or across one of its layers. Whether and where the real crystal orders would depend on its anisotropy and on quantum fluctuations, which are left out."]}, "run_times": {"this_property": ["r²SCAN single point, 11 runs (spin-polarised): from 6 s (7 atoms, 108 k-points) to 17 s (14 atoms, 48 k-points) on 4 vCPUs, summing to 2.5 min.", "r²SCAN single point, 5 runs (28 atoms, 24 k-points, spin-polarised): 12 to 18 s each on 16 vCPUs (Intel Xeon), summing to 74 s.", "UppASD, classical Heisenberg Monte Carlo temperature scan with the model's ground state (4 spins and 60 couplings per cell, supercells of some thousands of spins): 36 s on 16 vCPUs (AMD EPYC).", "Together these used 39 vCPU-minutes."]}}